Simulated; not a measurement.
{"fragment": "CH2C(CH)C(CH2)CH2", "formula": "C6H7", "face": "RuAl(100)", "about": "Part of a network of reactions for the thermal atomic layer deposition of RuAl on itself. The slab was cut from the crystal at rev-vdW-DF2's lattice (a = 2.993 Å), and is 8.8 Å thick, with its lowest 57% of atoms held and Al outermost. In rev-vdW-DF2 it had the lowest surface energy of 8 endings of 5 low-index faces that aren't polar, each in its smallest cell, at chemical potentials midway between those of the film's equilibria with its two neighbouring solids. In rev-vdW-DF2's tests of this slab with Cl, CO and an adatom, a finer k-mesh than the energies' moved an energy of adsorption by up to 0.02 eV (0.9%), a wider cell (where the site was the same) by 0.02 eV (0.9%), and more held layers by 0.02 eV (1.2%), where the percentages are of those energies' mean size.", "method": "Plane-wave PAW DFT. rev-vdW-DF2 made the structures and vibrations, from starts that learned potentials proposed, and r²SCAN+rVV10, optB88-vdW and RPBE are single points on those structures. optB88-vdW is close kin to rev-vdW-DF2, so their agreement shows little, and RPBE has no dispersion, so it binds large fragments too weakly. A star marks what is adsorbed. Each fragment is alone in its cell on a clean face, where a film that grows is crowded and rough. Energies are electronic, with no zero-point energy unless they say so. The slab is Al48Ru36, with its lowest 48 atoms held, in a cell of 1.07 nm² by 27.5 Å, with a dipole correction. Its k-mesh is 2×2 shifted for structures and 3×3 for energies, which are extrapolated from a Gaussian smearing of 0.2 eV. Each energy had a search for lower electronic states. rev-vdW-DF2's also tested for a magnet, and the other methods have spin only where it found one. Free molecules and solids were relaxed in rev-vdW-DF2 too, in cells and meshes of their own, and each method has one cutoff for them and the slab. Atoms count as bonded within 1.22 times the sum of their covalent radii plus 0.1 Å, and hollows of different stacking aren't told apart. Wavenumbers are with the slab held still, so by the reduced mass the stretch of a bond to one of its atoms is too low, by up to about half where that atom is much the lighter.", "search": "The learned potential PET-MAD relaxed 112 starts, which were made by docking it at random sites. It then tried 96 changes to the lowest. Another learned potential relaxed 144 more starts. DFT relaxed 5 of the proposed structures.", "known_errors": ["Against 9 binding energies of H, O and small molecules on Ru, Rh and Ir, derived from measurements, the mean absolute error was 0.33 eV (29% of the mean size) in rev-vdW-DF2, 0.49 (43%) in r²SCAN+rVV10, 0.33 (29%) in optB88-vdW and 0.29 (25%) in RPBE. In rev-vdW-DF2, all of them were too strong. RPBE's error is mostly that of NH₃ and two alkanes, which it binds too weakly or not at all. In rev-vdW-DF2, 7 differences between them of over 0.2 eV (0.61 on average) were 25% off, and 100% had the right sign. So rev-vdW-DF2 missed our pass mark (0.2 eV and 25%, with differences under 50% off and 85% right in sign). Trends between faces are barely tested. No measured case had a halogen, a precursor or a large ligand, or was on Mo or a compound.", "A random 75 early fragments were searched again, about three times as hard and from another seed. In rev-vdW-DF2 that found a state over 0.1 eV lower (3% of a mean formation energy) in 6 of them, by at most 0.8 eV. The larger ones among them had had about 50 to 65 starts on PET-MAD, where later ones have 112."], "first_starts_that_became_something_else_on_PET-MAD": {"cyclo[C(C(CH)(CH2))CH2CH2]*": 5, "cyclo[C(CH2)C(CH2)CH2CH]*": 5, "cyclo[C(CH2)2C(CH2)CH]*": 4, "cyclo[C(CH)(CH2)C(CH2)CH2]*": 3, "others": 5}, "formation_energy_eV": {"reaction": "6 CH4(g) → CH2C(CH)C(CH2)CH2* + 8.5 H2(g)", "rev-vdW-DF2": 5.87, "r²SCAN+rVV10": 6.9, "optB88-vdW": 5.67, "RPBE": 7.62, "range": "1.95 eV, 30% of their mean size (1.23 eV without RPBE)", "signs": "agree"}, "in_rev-vdW-DF2": {"bonded": "C to 1 Al (×4)", "bonds_to_the_slab_Å": {"C1–Al(s)": [1.98], "C4–Al(s)": [2.11], "C8–Al(s)": [2.13], "C11–Al(s)": [2.15]}, "own_bonds_Å": {"C1–C3": 1.4, "C3–C4": 1.47, "C3–C7": 1.48, "C7–C8": 1.44, "C7–C11": 1.43}, "bader_charge_e": -2.34, "bader_charges_e": {"C1": -0.7, "C3": -0.07, "C4": -0.54, "C7": -0.03, "C8": -0.5, "C11": -0.48}, "work_function_eV": {"clean": 3.36, "with_it": 4.0}, "largest_move_of_a_slab_atom_Å": 0.29, "poses_and_their_eV_above_it_on_the_structures_mesh": [["C to 1 Al (×4)", 0.0], ["C to 2 Al; C to 1 Al (×2)", 0.06], ["C to 2 Al; C to 1 Al (×5)", 0.3], ["C to 2 Al; C to 1 Al (×2)", 0.3]], "structure_Å": "C1 0.00 0.00 2.11; H2 -0.79 0.72 2.38; C3 1.27 0.51 2.39; C4 1.48 1.96 2.39; H5 2.35 2.36 2.92; H6 0.57 2.52 2.67; C7 2.45 -0.38 2.38; C8 2.28 -1.80 2.30; H9 3.13 -2.40 2.65; H10 1.31 -2.18 2.64; C11 3.76 0.17 2.31; H12 4.58 -0.49 2.63; H13 3.90 1.20 2.63; Al(s) -0.20 -0.59 0.23; Al(s) 1.50 2.04 0.28; Al(s) 2.29 -2.13 0.19; Al(s) 3.95 0.32 0.18"}, "run_times": ["a search for a fragment's poses with the learned potential PET-MAD (97 atoms): 461 s on 16 vCPUs (AMD EPYC).", "relaxations with a learned potential, and not DFT (97 atoms): 19 s on one shared H100.", "rev-vdW-DF2 relaxation of a slab, 6 runs (84 to 97 atoms): 28 to 202 s each on 16 vCPUs (AMD EPYC).", "rev-vdW-DF2 single point on a slab, with a search for lower electronic states, 4 runs (84 to 97 atoms): 16 to 314 s each on 16 vCPUs (AMD EPYC).", "r²SCAN+rVV10 single point on a slab, with a search for lower electronic states, 2 runs (84 to 97 atoms): 105 to 170 s each on 16 vCPUs (AMD EPYC).", "optB88-vdW single point on a slab, with a search for lower electronic states, 2 runs (84 to 97 atoms): 30 to 61 s each on 16 vCPUs (AMD EPYC).", "RPBE single point on a slab, with a search for lower electronic states, 2 runs (84 to 97 atoms): 25 to 42 s each on 16 vCPUs (AMD EPYC).", "rev-vdW-DF2 force constants of an adsorbate by finite differences in the DFT code, 3 runs (97 atoms): 317 to 583 s each on 16 vCPUs (AMD EPYC)."]}